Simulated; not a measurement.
{"formula": "Ba2GeAs2", "space_group": "P2_1/c", "property": "point defect", "of": {"defect": "As vacancy", "site": ["As", "4e", 0.2436, 0.099, 0.6671]}, "method": {"name": "DD-RSH-CAM supercell at one k-point, with the atoms held where r²SCAN+rVV10 left them after a search in PBEsol, and corrected for its size", "program": "VASP 6.6.1, with our DFT code for the band gap and the permittivities, and pydefect 0.10.1 for the correction", "known_error": "Seven anion vacancies' levels were 0.2 eV from measured ones on average."}, "notes": ["VASP then ran DD-RSH-CAM on four of the defect's structures and on the perfect cell, with the atoms held. Those are the states that were stable in r²SCAN or might become so, and the hybrid hasn't tested any other charge. The valence-band top is the perfect cell's highest level, moved by r²SCAN's step from its k-point to the true top, and the gap of 1.0 eV is DD-RSH-CAM's by our DFT code. DD-RSH-CAM's share of exact exchange falls from 100% at short range to 10% at long range, which is the inverse of the crystal's electronic permittivity, and is half way between at 0.4 Å."], "caution": "Some of these results are doubtful; see the notes after them.", "structure": {"cell": {"a": 8.743, "b": 9.69, "c": 7.662, "beta": 106.04}, "sites": [["Ba", "4e", 0.0034, 0.1418, 0.2577], ["Ba", "4e", 0.4824, 0.6625, 0.1022], ["Ge", "4e", 0.3604, 0.0318, 0.9756], ["As", "4e", 0.2363, 0.6003, 0.6637], ["As", "4e", 0.2436, 0.099, 0.6671]], "relaxed_in": "r²SCAN+rVV10", "starting_structure": "a calculated one from the Materials Project"}, "values": {"host_band_gap_eV": 0.99, "stable_charges": null, "transition_levels": [{"charges": "+1/0", "above_valence_band_eV": null, "below_conduction_band_eV": null}, {"charges": "0/-1", "above_valence_band_eV": null, "below_conduction_band_eV": null}]}, "ground_state": {"method": "r²SCAN+rVV10", "program": "our DFT code", "energy_above_hull_meV_per_atom": 0, "magnetic_order": "none"}, "notes_on_the_results": {"notes": ["Charges from +3 to −1 were calculated, in a supercell of 60 atoms whose images lie 9.7 Å apart. There, at one mean-value k-point, away from Γ, VASP relaxed nine defect structures with PBEsol, and then, with r²SCAN+rVV10, the best at each charge that the defect held. A relaxation stops, often at its first step in the second functional, once it is predicted to gain under 4 meV more in the first or 8 meV in the second, and that gain is counted. One that runs out of steps may have up to 50 meV left. The size correction (after Kumagai and Oba) uses a static permittivity of 14.9 to 18.9 by axis. Of two sites it is on the one that is lowest at a charge of +3, by 0.01 eV in PBEsol. Its other charges were started only there, and on another site its levels may differ.", "As the Fermi level rises through the gap, the defect's charge seems to go from +1 to 0, then −1. (+1/0) isn't settled: at a charge of 0, the study in r²SCAN, with self-interaction taken out, traps its electron, and the hybrid binds it less than that study does, and by under 0.6 eV if at all, on a structure from that study. Whatever that state's energy, the charges +1 and −1 cross 0.73 eV above the valence-band top and 0.26 eV below the conduction-band bottom, so the donor level is at least that deep. (0/−1) isn't settled: at a charge of 0, the study in r²SCAN, with self-interaction taken out, traps its electron, and the hybrid binds it less than that study does, and by under 0.6 eV if at all, on a structure from that study. The charge of −1 may not be stable at all, since the state at a charge of 0 may lie lower.", "Counting from the valence-band top, the study from r²SCAN+rVV10's energies, in HSE06's gap of 0.9 eV, has (+1/0) at 0.50 eV; (0/−1) at 0.60 eV. That puts (+1/0) 0.41 eV and (0/−1) 0.31 eV below HSE06's conduction-band bottom. That study's energy at a charge of 0 isn't plain r²SCAN's, whose self-interaction tends to spread a carrier. The trapped electron's energy is taken from its orbital, as calculated in the same structure without that carrier. Not all of that study's levels are settled.", "At a charge of +1, its nearest Ge (at first 2.39 Å away) moves about 0.25 Å inwards. At a charge of −1, its nearest Ge (at first 2.39 Å away) moves about 0.2 Å inwards.", "With self-interaction taken out, the study in r²SCAN traps an electron 0.41 eV from the conduction-band bottom, at a charge of 0. Methods can differ by half an eV or more on such a carrier, even on one structure.", "These further numbers aren't settled. A state at a charge of 0 isn't counted, since a carrier is bound less than in r²SCAN with its self-interaction taken out. If it is counted, then by DD-RSH-CAM's own states, at +1, 0 and −1, (+1/0) lies 0.28 eV below the conduction-band bottom, and (0/−1) lies 0.25 eV below the conduction-band bottom.", "The remaining notes are on the crystal's structure and ground state.", "At its size, the gap in r²SCAN+rVV10 is typically 20 to 40% too narrow, by our tests, and can be under half the real one."]}, "run_times": {"this_property": ["Our DFT code, r²SCAN DFPT permittivity and Born charges with their ground state (20 atoms, 40 k-points, further k-points of its own for the field's response): 8 s on one H100 GPU.", "Our DFT code, RPA@r²SCAN dielectric matrix at one q-point with its ground state (20 atoms, 1 k-point, 2,603 empty bands, 100 eV screening cutoff): 2.0 min on 16 vCPUs (AMD EPYC).", "Our DFT code, DD-RSH-CAM single point (20 atoms, 24 k-points): 3.7 min on 32 vCPUs (AMD EPYC).", "Our DFT code, DD-RSH-CAM's screened stand-in single point with band energies (20 atoms, 24 k-points, bands at 2 k-points): 4.7 min on 32 vCPUs (AMD EPYC).", "Our DFT code, r²SCAN single point (20 atoms, 16 k-points): 16 s on 4 vCPUs (AMD EPYC).", "Our DFT code, r²SCAN single point (20 atoms, 72 k-points): 14 s on 16 vCPUs (AMD EPYC).", "Our DFT code, r²SCAN single point with band energies, 3 runs (20 atoms, 40 k-points): from 13 s (bands at 29 k-points) to 34 s (bands at 99 k-points) on 16 vCPUs (AMD EPYC), summing to 62 s.", "Our DFT code, HSE06 single point with band energies (20 atoms, 24 k-points, bands at 3 k-points): 4.5 min on 32 vCPUs (AMD EPYC).", "Our DFT code, r²SCAN single point with band energies (20 atoms, 36 k-points, bands at 4 k-points): 10 s on 16 vCPUs (Intel Xeon).", "Our DFT code, r²SCAN DFPT Γ-point phonons, permittivity and Born charges with their ground state (20 atoms, 40 k-points, further k-points of its own for the field's response): 3.9 min on 16 vCPUs (AMD EPYC).", "pydefect, finite-size charge corrections, 26 runs: 2 to 5 s each on 4 vCPUs (AMD EPYC), summing to 84 s.", "Its runs, timed or not, include those on the perfect crystal, and the semilocal search for the defect's structures."]}}